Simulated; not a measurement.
{"formula": "K6TeO6", "space_group": "R-3", "property": "spin–orbit splittings at the band edges", "method": {"name": "r²SCAN with spin–orbit coupling", "program": "dft", "known_error": "In our tests on 11 semiconductors with no atom heavier than tellurium, r²SCAN's split-off energies were typically 5% under the measured ones (in Carrier and Wei, arXiv:cond-mat/0403409), while its gaps are usually too narrow, and its spin splittings have had only one test against measurement (Sakano et al., arXiv:1205.3005)."}, "notes": ["The bands, and so the gap, were made self-consistent with spin–orbit coupling, with no atom moved.", "The crystal has an inversion, which with time reversal keeps every level twofold, so no band's spins are split.", "Coordinates of k are in the reciprocal axes of the conventional cell.", "The remaining notes are on the crystal's structure and ground state.", "The gap in r²SCAN is typically 20 to 30% too narrow, by our tests."], "structure": {"cell": {"a": 10.014, "c": 7.971}, "sites": [["K", "18f", 0.0476, 0.2601, 0.6613], ["Te", "3a", 0, 0, 0], ["O", "18f", 0.0342, 0.1756, 0.1435]], "relaxed_in": "r²SCAN", "starting_structure": "a calculated one, made by putting other elements into a structure from the Materials Project or the Crystallography Open Database and relaxing it with the learned potential PET-OMat"}, "values": {"r²SCAN_gap_without_the_coupling_eV": 2.35, "r²SCAN_gap_with_the_coupling_eV": 2.35, "valence_top_at": "zone-boundary point k = (0, 1, 0.5)", "conduction_bottom_at": "Γ", "valence_spin_splitting_meV": 0, "valence_spin_splitting_coefficient_α_eV_Å": 0, "conduction_spin_splitting_meV": 0, "conduction_spin_splitting_coefficient_α_eV_Å": 0}, "ground_state": {"method": "r²SCAN", "program": "dft", "energy_above_hull_meV_per_atom": 7, "magnetic_order": "none"}, "notes_on_the_results": {"notes": ["Without the coupling, the valence edge at the zone-boundary point k = (0, 1, 0.5) has three levels within 193 meV. With it, the second pair of levels there lies 189 meV lower than the first, and the third 199 meV lower. The closest fit to one threefold level has a split-off energy of 15 meV. That doesn't count as a value, since unrelated levels can fit so small an energy by chance.", "Without the coupling, the conduction edge isn't a threefold level that lies clear of the other bands, so it gets no split-off energy.", "The remaining notes are on the crystal's structure and ground state.", "The crystal lies 7 meV per atom above another structure of this formula, one built by analogy with a form of K₄Na₂TeO₆, in space group P2_1/c."]}, "run_times": {"this_property": ["r²SCAN+SOC single point with band energies (13 atoms, 54 k-points, with a search for the band edges over many further k-points): 13 s on 16 vCPUs (Intel Xeon)."]}}